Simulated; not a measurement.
{"step": "Ir(MeCp)(chd)* + O* → Ir(cyclo[CH2CHCHCHCHCH])(MeCp)* + OH*", "covered_by": "O*, 12 in the cell, or 7.4 a nm²", "abbreviations": {"MeCp": "methylcyclopentadienyl, C6H7", "chd": "1,3-cyclohexadiene, C6H8"}, "face": "Ir(111)", "about": "Part of a network of reactions for the thermal atomic layer deposition of Ir on itself. The slab was cut from the crystal at rev-vdW-DF2's lattice (a = 3.859 Å), and is 11.1 Å thick, with its lowest 67% of atoms held. In rev-vdW-DF2's tests of this slab with Cl, CO and an adatom, a finer k-mesh than the energies' moved an energy of adsorption by up to 0.02 eV (1.0%), a wider cell (where the site was the same) by 0.05 eV (2.3%), and more held layers by 0.06 eV (2.9%), where the percentages are of those energies' mean size.", "method": "Plane-wave PAW DFT in our DFT code. rev-vdW-DF2 made the structures and vibrations, from starts that learned potentials proposed, and r²SCAN+rVV10, optB88-vdW and RPBE are single points on those structures. optB88-vdW is close kin to rev-vdW-DF2, so their agreement shows little. RPBE has no dispersion, so it binds large fragments too weakly, to the slab and to each other. A star marks what is adsorbed. Energies are electronic, with no zero-point energy unless they say so. PET-MAD ran with D3 dispersion. The slab is Ir150, with its lowest 100 atoms held, in a cell of 1.61 nm² by 32.5 Å, with a dipole correction. Its k-mesh is 2×2 shifted for structures and 3×3 shifted for energies, which are extrapolated from a Gaussian smearing of 0.2 eV. Each energy had a search for lower electronic states. rev-vdW-DF2's also tested for a magnet, and the other methods have spin only where it found one. In a bond or a structure the slab's atoms are marked (s) and the layer's (l), and z is from the slab's highest atom under the layer alone. Atoms count as bonded within 1.22 times the sum of their covalent radii plus 0.1 Å, and hollows of different stacking aren't told apart. Wavenumbers are with the slab held still, so by the reduced mass the stretch of a bond to one of its atoms is too low, by up to about half where that atom is much the lighter. The layer is held still too, so the stretch of a heavy atom's bond to one of its light atoms can be several times too low. The layer's copies are spectators, and whatever the equation names is added to them. Every structure has that same count, which stay whole on the slab but are arranged anew, and its energy is taken against the layer alone, as its own search arranged it, which needn't be the lowest way. What is added can squeeze the spectators into the rest of a small cell, which can cost more than on a wide face at this coverage. Only a metal atom that is added, bare or in a complex, may bond to spectators, and not if one of its ligands is their like. Any other bond to one counts as another species, and so as another step. Whether such a layer would form, or last at a process's temperature, isn't tested here. Each reactant and product is at its lowest found, in a cell of its own with the whole layer. But Ir(MeCp)(chd)* was sought by landing the free molecule, so a lower form may lie behind a barrier. A path may pass through such a form, and the values still count from the given one.", "the_layer_alone_in_rev-vdW-DF2": {"copies_by_their_bonds": {"O to 3 Ir": 12}}, "search": "The learned potential PET-MAD began 18 scans and 40 guesses with the bonds half made, tried tops in 112 further arrangements of the spectators, and refined the lowest. A further search put DFT's top on the clean face among the spectators. DFT tried only the lowest few paths, and a lower one may exist. Moves between sites, of the spectators too, are taken to be faster than the step.", "known_errors": ["Against 15 barriers of small molecules on Ru, Rh, Ir and NiAl, derived from measurements (three are those of functionals that match molecular beams, one of them RPBE), the mean absolute error was 0.41 eV (46% of the mean size) in rev-vdW-DF2, 0.50 (55%) in r²SCAN+rVV10, 0.35 (39%) in optB88-vdW and 0.16 (18%) in RPBE. On average rev-vdW-DF2 put the 7 from the gas 0.56 eV (77%) too low, the 5 splittings on the surface 0.29 eV (31%) too low and the 3 recombinations 0.28 eV (22%) too high. In rev-vdW-DF2, 29 differences between them of over 0.2 eV (0.87 on average) were 58% off, and 86% had the right sign. So rev-vdW-DF2 missed our pass mark (0.2 eV and 25%, with differences under 50% off and 85% right in sign). RPBE met it. Trends between faces are barely tested. No measured case had a halogen, a precursor or a large ligand, or was on Mo or a silicide.", "In all 26 whole reactions that were checked against tabulated enthalpies (of metal halides, carbonyls and RuO₄), all four methods put the way from the gaseous precursor to the film too far uphill, by a mean 1.6 to 1.9 eV a molecule (47% to 57% of the mean size). Their spread doesn't show this error, and how it's shared among the steps is unknown.", "That check is of clean faces. Among spectators only two values were checked, water's binding among O on Ru and CO's barrier to burning among O on Rh (with 0.44 of a layer, against the measured 0.5), and the mean absolute error was 0.18 eV (20% of the mean size) in rev-vdW-DF2, 0.33 (37%) in r²SCAN+rVV10, 0.18 (21%) in optB88-vdW and 0.27 (30%) in RPBE. These are too few for a pass.", "A lower arrangement may exist. A fragment that is no step's reactant has seldom had such a start.", "Of 161 random states and tops on covered faces, a search twice as long from another seed found one lower by over 0.1 eV for 29 (18%), by 1.12 eV at most, and only a higher one for 25. It found one for 1 of the 2 that had none.", "In 14 random cases with no spin in the narrower cells, VASP's r²SCAN+rVV10 gave the saddles' heights over their two ends within 0.008 eV of this program's on average (1.0% of their mean size), and 0.04 eV at worst."], "outcome": "The top is a saddle that was converged on DFT's forces, with a negative curvature along its mode. DFT relaxations from its two sides gave the structures before and after it. Those could stop at 0.05 eV/Å, so either may be a shelf and no true minimum.", "top_above_the_reactants_eV": {"covered": {"rev-vdW-DF2": 0.85, "r²SCAN+rVV10": 1.15, "optB88-vdW": 0.76, "RPBE": 0.3, "range": "0.85 eV, 111% of their mean size (0.39 eV without RPBE)"}, "clean": {"rev-vdW-DF2": 1.29, "r²SCAN+rVV10": 1.52, "optB88-vdW": 1.27, "RPBE": 0.84}}, "rise_of_the_top_from_the_clean_face_eV": {"rev-vdW-DF2": 0.34, "r²SCAN+rVV10": 0.48, "optB88-vdW": 0.24, "RPBE": 0.24, "range": "0.24 eV, 74% of their mean size (0.24 eV without RPBE)", "signs": "agree"}, "rates": {"about": "By transition-state theory, at kT/h over the highest in free energy of the top and the two sides, with no tunnelling, diffusion or count of equivalent paths. Where two fragments meet, a constant is per site, and is to be multiplied by both coverages. The adsorbate's atoms vibrate harmonically on a rigid slab, with imaginary modes and those under 50 cm⁻¹ raised to that, which understates the entropy of what is loosely bound. They leave out the layer's own vibrations and the entropy of its arrangements. The products apart have no energy here, so no rise to them is counted.", "°C": [200, 300, 400], "forward": {"rev-vdW-DF2_zero_point_change_to_the_top_eV": -0.08, "rev-vdW-DF2_prefactor_over_the_top_at_300_°C_per_s": "3.2e+13", "log10_rate_constant_per_s": {"rev-vdW-DF2": [5.3, 6.8, 7.8], "r²SCAN+rVV10": [2.1, 4.1, 5.6], "optB88-vdW": [6.2, 7.6, 8.5], "RPBE": [11.1, 11.6, 12.0], "range": [9.0, 7.5, 6.4], "range_without_RPBE": [4.1, 3.5, 2.9]}}}, "in_rev-vdW-DF2": {"apart": {"Ir(MeCp)(chd)*": "C to 1 Ir", "O*": "O to 3 Ir"}, "along_the_path": {"before": {"eV_against_the_top_on_the_structures_mesh": -0.12, "parting_C24–H26_Å": 1.11, "forming_H26–O29_Å": 2.11, "bonded": "O to 1 Ir"}, "top": {"eV_against_the_top_on_the_structures_mesh": 0.0, "parting_C24–H26_Å": 1.21, "forming_H26–O29_Å": 1.46, "bonded": "O to 1 Ir"}, "after": {"eV_against_the_top_on_the_structures_mesh": -1.69, "parting_C24–H26_Å": 3.6, "forming_H26–O29_Å": 0.98, "bonded": "O to 1 Ir"}}, "at_the_top": {"bonds_to_the_slab_Å": {"O29–Ir(s)": [1.84]}, "own_bonds_Å": {"Ir1–C6": 2.25, "C2–C6": 1.49, "Ir1–C7": 2.21, "C6–C7": 1.44, "Ir1–C9": 2.21, "C7–C9": 1.44, "Ir1–C11": 2.2, "C9–C11": 1.43, "Ir1–C13": 2.22, "C6–C13": 1.44, "C11–C13": 1.44, "Ir1–C15": 2.15, "Ir1–C17": 2.15, "C15–C17": 1.43, "Ir1–C19": 2.19, "C17–C19": 1.43, "C19–C21": 1.51, "C21–C24": 1.54, "C24–H26": 1.21, "Ir1–C27": 2.17, "C15–C27": 1.44, "C24–C27": 1.47}, "bader_charge_e": 0.09, "bader_charges_e": {"Ir1": 0.55, "C2": 0.04, "C6": -0.04, "C7": -0.1, "C9": -0.09, "C11": -0.1, "C13": -0.1, "C15": -0.08, "C17": -0.09, "C19": -0.09, "C21": 0.07, "C24": -0.06, "C27": -0.1, "O29": -0.68}, "work_function_eV": {"the_layer_alone": 6.26, "with_it": 4.52}, "wavenumbers_cm-1": "371i 20 27 38 45 48 58 88 124 132 138 158 176 218 223 304 338 348 366 371 404 445 484 529 560 569 586 603 615 779 809 813 825 832 838 865 869 890 901 904 908 910 954 960 990 1008 1010 1012 1033 1041 1062 1098 1120 1132 1185 1211 1220 1222 1271 1296 1321 1332 1350 1366 1369 1383 1406 1421 1432 1438 1442 1456 1500 2916 2945 2970 2994 3002 3041 3045 3057 3083 3094 3115 3135 3146 3157", "to_the_nearest_spectators_Å": ["H3–O(l) 2.39", "H8–O(l) 2.43", "H3–O(l) 2.62"], "structure_Å": "Ir1 0.00 0.00 4.98; C2 -0.62 3.24 4.35; H3 -0.58 3.10 3.27; H4 -1.67 3.19 4.67; H5 -0.26 4.26 4.57; C6 0.22 2.24 5.06; C7 1.43 1.64 4.57; H8 1.86 1.81 3.59; C9 1.97 0.79 5.60; H10 2.89 0.20 5.52; C11 1.08 0.82 6.72; H12 1.21 0.28 7.65; C13 0.00 1.71 6.39; H14 -0.84 1.96 7.03; C15 -1.39 -0.58 3.44; H16 -1.85 0.17 2.80; C17 -1.93 -0.91 4.73; H18 -2.82 -0.41 5.09; C19 -1.14 -1.80 5.52; H20 -1.42 -1.92 6.57; C21 -0.47 -2.98 4.84; H22 -1.23 -3.72 4.53; H23 0.20 -3.49 5.54; C24 0.32 -2.48 3.62; H25 1.41 -2.56 3.71; H26 0.11 -3.25 2.72; C27 -0.10 -1.15 3.14; H28 0.46 -0.72 2.31; O29 -0.20 -4.38 1.85; Ir(s) -0.16 -4.30 0.01; O(l) -0.17 1.87 1.26; O(l) 2.59 1.90 1.27; O(l) -1.50 4.36 1.15"}}, "notes": ["Some of the clean face's values are from a cell of another width."], "doubts": ["Some of these results are doubtful; see the notes after them."], "notes_on_the_results": {"doubts": ["In rev-vdW-DF2 2 of 4 starts of Ir(MeCp)(chd)* didn't stay as they were. The lowest of those became IrH(cyclo[CCHCH2CH2CHCH])(MeCp)*, 0.31 eV below the given state, which may be short-lived."]}, "run_times": ["a search for a fragment's layers with the learned potential PET-MAD (179 atoms): 2,130 s on 16 vCPUs (AMD EPYC).", "anneals by molecular dynamics, and relaxations with a learned potential, and not DFT (162 atoms): 146 s on one shared H100.", "relaxations with a learned potential, and not DFT (162 atoms): 1 s on one shared H100.", "rev-vdW-DF2 relaxation of a slab in our DFT code, 4 runs (162 atoms): 179 to 242 s each on 16 vCPUs (AMD EPYC).", "a run of our DFT code that needed more memory, 3 runs (162 to 191 atoms): 199 to 476 s each on 16 vCPUs (AMD EPYC).", "rev-vdW-DF2 single point on a slab in our DFT code, with a search for lower electronic states, 3 runs (162 to 191 atoms): 723 to 1,814 s each on 32 vCPUs (AMD EPYC, Intel Xeon).", "a search for a fragment's poses with the learned potential PET-MAD (178 atoms): 1,003 s on 16 vCPUs (AMD EPYC).", "a search for a step's saddles with the learned potential PET-MAD, 3 runs (179 to 191 atoms): 1,189 to 3,968 s each on 16 vCPUs (AMD EPYC, Intel Xeon).", "a search for a fragment's poses among spectators with the learned potential PET-MAD (190 atoms): 1,055 s on 16 vCPUs (Intel Xeon).", "rev-vdW-DF2 search for a saddle and its ends in our DFT code, with the learned potential PET-MAD choosing the steps, 3 runs (191 atoms): 5,073 to 7,178 s each on 16 vCPUs (AMD EPYC, Intel Xeon).", "r²SCAN+rVV10 single point on a slab in our DFT code, with a search for lower electronic states, 2 runs (162 to 191 atoms): 968 s each on 16 vCPUs (AMD EPYC).", "optB88-vdW single point on a slab in our DFT code, with a search for lower electronic states, 2 runs (162 to 191 atoms): 267 to 390 s each on 16 vCPUs (AMD EPYC, Intel Xeon).", "RPBE single point on a slab in our DFT code, with a search for lower electronic states, 2 runs (162 to 191 atoms): 201 to 277 s each on 16 vCPUs (AMD EPYC).", "rev-vdW-DF2 single point on a slab in our DFT code, with a search for lower electronic states (162 atoms): 91 s on 16 vCPUs (AMD EPYC).", "rev-vdW-DF2 force constants of an adsorbate by finite differences in our DFT code, 5 runs (191 atoms): 4,231 to 5,868 s each on 16 vCPUs (Intel Xeon)."]}